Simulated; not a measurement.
{"formula": "EuS", "space_group": "Fm-3m", "property": "the optical frequencies, with the atoms that move in each", "method": {"name": "lattice dynamics at Γ, starting from the crystal as relaxed in vdW-DF3-opt2", "program": "VASP 6.6.1", "run_in": "vdW-DF3-opt2", "as_run": ["VASP calculated the vibrations at Γ from displacements in vdW-DF3-opt2, for the relaxed crystal, in its magnetic order."], "in_general": "The harmonic frequencies at the zone centre of the primitive cell are calculated in the ground state's own method and magnetic order, for a metal or an insulator. They leave out the longitudinal shift, anharmonicity and the rest of the zone, so they can't show that a crystal is stable. Against 15 or more crystals' measurements, r²SCAN's and HSE06's highest frequency was typically 2 or 3% off, more if soft. Our DFT code gives the force constants, or VASP the forces on displaced atoms, from which our own scripts take them. The scripts impose the crystal's symmetry and the acoustic sum rule, and find the modes.", "caveats": ["The ground state's runs didn't search the filling of the open d or f shell, so a state of lower energy, perhaps with a gap, may have been missed."]}, "notes": ["VASP calculated the vibrations at Γ from displacements in vdW-DF3-opt2, for the relaxed crystal, in its magnetic order."], "values": {"lowest_optical_vibration_at_Γ_in_cm⁻¹": 216, "highest_vibration_at_Γ_without_the_longitudinal_shift_in_cm⁻¹": 216}, "structure": {"cell": {"a": 5.781}, "sites": [["Eu", "4a", 0, 0, 0], ["S", "4b", 0.5, 0.5, 0.5]], "relaxed_in": "vdW-DF3-opt2", "starting_structure": "a measured one from the Crystallography Open Database"}, "notes_on_the_results": {"notes": ["Optical vibrations at Γ in cm⁻¹: 216 (×3). Its kinetic energy is 83% S and 17% Eu.", "Each element's frequency in cm⁻¹, if one of its atoms moved in every primitive cell, all in step, with the other atoms held, as a root mean square over sites and directions: Eu 90 and S 196. The root mean square of all the frequencies at Γ, with the three acoustic ones as zero, is 153 cm⁻¹."]}, "run_times": {"this_calculation": ["VASP, vdW-DF3-opt2 forces in one displaced cell for Γ phonons, 2 runs (2 atoms, 16×16×16 k-mesh, spin-polarised): 1.9 to 3.0 min each on 16 vCPUs."]}}